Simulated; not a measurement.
{"material": "amorphous SiO₂/largely crystalline HfO₂ with an oxide layer of 75% W and 25% Nb", "family": "dipole layers between amorphous silica and largely crystalline hafnia", "design": {"dopant": "W", "codopant": "Nb", "share": 25}, "added_cations_1e14_per_cm2": {"Nb": 1.81, "W": 5.44}, "method": "Learned potentials made this structure. NEP89 quenched the two films, and PET-MAD relaxed them, and then, with every mass set to 25 u, melted the middle of the stack at 5000 K, held it at 3200 K for 4.5 ps, cooled it to 1400 K in 9 ps and then to 100 K, and relaxed it. r²SCAN at 500 eV (PAW, Γ point, dipole correction) then relaxed it for up to 12 steps, towards 0.12 eV/Å. Atoms tagged 0 stayed where the potentials put them, and those tagged 2 moved as one body. The undoped stacks' and crystalline oxides' values were calculated beforehand in the DFT code, with the same PAW files. A threshold shift is the vacuum step of a blank, which is the same stack with a layer of HfO₂, less this stack's.", "check_against_measurements": "This method missed its check: for six elements, differences between mean shifts were 0.32 V off, where 0.25 was allowed and predicting no change gives 0.44. That supports a large change's direction, and not its size. The other quantities are unchecked. No measured shift was compared for Nb. No measured shift was compared for W.", "limits": "There is no silicon channel, gate metal or fixed charge, and the layer was put at the interface by hand. The potentials have no explicit long-range electrostatics. PET-MAD's energies favour large dipoles more than r²SCAN's do, so it probably exaggerates differences between layers. The slab's free faces can set its gap. The melt's height is fixed by an assumed volume for each oxide, which the added thickness mostly repeats.", "note": "This is one small glass. Its step scatters from glass to glass by 0.6 to 1.2 V, depending on the layer, so only the mean of many is a prediction. A state's shares are as the DFT code divides it among the atoms, and another division would give other shares.", "zero_of_the_shifts": "The blank only adds HfO₂ to HfO₂, which should shift nothing, yet its vacuum step lies 0.26 ± 0.05 V from that of the stack with no layer, for an unknown cause. So the zero of these shifts is unsure by about that much, and those from the blank were mostly more negative than the measured ones. This layer's mean shift is negative from the blank and positive from the stack with no layer, so the calculation doesn't show which way it moves a threshold.", "threshold_shift_of_all_cells_V": {"mean": -0.154, "standard_error": 0.077, "cells": 127, "mean_from_the_stack_with_no_layer": 0.11}, "r2SCAN": {"vacuum_step_hafnia_less_silica_eV": -1.622, "slab_gap_eV": 2.82, "highest_filled_state_shares": {"Si": 0.03, "O": 0.95, "Hf": 0.0, "W": 0.0, "Nb": 0.01}, "lowest_empty_state_shares": {"Si": 0.01, "O": 0.4, "Hf": 0.03, "W": 0.55, "Nb": 0.01}, "threshold_shift_V": 0.356, "largest_force_left_eV_per_angstrom": 0.081, "dopants": {"Nb": {"effective_coordination_number": 4.51, "oxygen_bond_angstrom": 1.906, "share_of_its_oxygens_on_Si": 0.4, "share_of_its_oxygens_on_Hf": 0.2}, "W": {"effective_coordination_number": 4.37, "oxygen_bond_angstrom": 1.829, "share_of_its_oxygens_on_Si": 0.11, "share_of_its_oxygens_on_Hf": 0.48}}, "Si_O_Si_bridges": 43, "oxygens_on_one_Si": 10, "O_O_bonds": 0}, "structure_from_the_learned_potentials": {"cell_angstrom": [10.5, 10.5, 31.0], "elements": "Si O Si O O O O O O Si O O Si O O O Si O O O Si O O O Si O O O O O Si O Si Si Si Si Si Si O O O O O Si Si O O O Si O O Si O Si Si O O Si O Si O O O O Si O O O O O Si O O O O Hf O O O O Hf O O Hf O Hf Hf O O O O O Hf O Hf O Hf O Hf Hf Hf O Hf O Hf O Hf O Hf O O Hf O O Hf O Hf O O O O O O Hf Hf Hf Hf O O O O Hf O O O O O O O O O Hf O O O O O O O O O O O W W O O O O O Nb O O O O Nb W O W O W W O O O", "tags": "1101011001111011100000001111101011110001110010010010100110011011100100011222211212221212111121121112121222112221121122111211122112222222111122121111111111111111111111111111111", "positions_angstrom": [[8.243, 2.724, 11.954], [6.297, 0.969, 14.76], [9.562, 9.841, 6.748], [0.285, 6.937, 11.759], [8.583, 8.67, 6.14], [9.74, 3.157, 11.63], [1.21, 1.531, 12.194], [3.155, 3.699, 8.304], [9.185, 4.072, 6.044], [3.991, 6.484, 11.09], [3.642, 10.219, 10.492], [10.375, 9.655, 11.789], [7.853, 7.497, 9.845], [2.905, 9.26, 8.036], [5.899, 5.131, 17.257], [5.904, 3.741, 10.018], [2.985, 8.973, 9.622], [1.441, 1.63, 7.739], [7.373, 2.01, 6.223], [2.531, 6.176, 7.754], [7.741, 3.559, 6.675], [5.068, 5.57, 8.033], [2.299, 7.861, 5.813], [6.284, 1.317, 8.495], [0.98, 0.002, 12.686], [1.335, 2.966, 10.048], [9.399, 7.976, 9.902], [5.454, 5.929, 11.499], [7.208, 9.878, 12.94], [8.574, 0.166, 7.765], [6.502, 8.505, 12.512], [7.752, 3.458, 8.33], [3.817, 9.948, 12.106], [6.858, 2.578, 9.373], [6.597, 4.937, 10.918], [7.697, 0.438, 14.06], [7.122, 0.737, 7.238], [2.515, 6.272, 6.136], [0.587, 4.054, 7.759], [2.319, 9.578, 12.537], [7.661, 1.95, 10.635], [3.33, 5.34, 10.168], [2.121, 0.061, 5.835], [1.067, 1.28, 6.17], [7.585, 6.848, 14.912], [4.037, 5.784, 5.659], [10.129, 0.573, 5.836], [1.478, 8.567, 10.037], [3.575, 5.255, 8.588], [0.416, 9.106, 7.26], [7.375, 4.116, 12.1], [7.108, 8.424, 6.839], [7.701, 5.218, 15.127], [5.492, 5.781, 6.473], [1.964, 9.177, 6.71], [7.06, 8.21, 11.04], [4.902, 8.764, 12.338], [1.657, 3.068, 8.476], [7.347, 8.009, 8.399], [0.846, 3.024, 11.596], [7.621, 5.891, 10.063], [6.373, 9.893, 6.68], [3.968, 7.738, 10.045], [3.106, 6.638, 12.442], [0.128, 8.32, 10.881], [0.985, 2.749, 5.461], [1.237, 5.369, 5.588], [8.234, 1.768, 13.266], [6.233, 7.219, 6.207], [6.572, 4.59, 6.147], [0.334, 4.105, 6.158], [6.766, 7.314, 13.592], [4.544, 2.741, 17.853], [2.333, 8.183, 23.718], [0.57, 3.25, 25.533], [4.082, 7.069, 24.005], [5.828, 5.663, 23.519], [6.695, 3.001, 19.28], [7.495, 8.556, 18.414], [7.586, 0.443, 25.47], [5.852, 6.174, 21.215], [4.078, 3.254, 25.532], [0.576, 0.44, 25.476], [4.076, 1.818, 24.007], [7.511, 1.578, 21.858], [0.582, 7.066, 24.012], [0.573, 2.945, 19.313], [7.574, 3.252, 25.529], [5.545, 0.908, 19.66], [6.64, 4.28, 21.347], [2.891, 9.486, 18.242], [0.64, 7.025, 21.906], [9.324, 4.402, 25.106], [3.005, 4.657, 16.71], [5.899, 2.372, 21.111], [2.32, 0.406, 23.522], [9.392, 7.521, 21.115], [4.069, 1.925, 21.837], [9.37, 0.972, 21.348], [2.324, 4.401, 25.107], [2.127, 5.749, 21.298], [5.826, 2.934, 23.712], [9.229, 9.794, 18.639], [4.074, 5.693, 25.473], [0.572, 1.816, 24.004], [4.088, 8.501, 25.533], [8.216, 4.287, 19.933], [2.145, 1.444, 19.446], [5.827, 4.403, 25.101], [7.582, 8.502, 25.531], [5.832, 8.186, 23.71], [1.878, 0.471, 17.569], [0.722, 1.372, 21.9], [9.325, 5.662, 23.526], [2.557, 0.734, 21.306], [3.043, 9.412, 20.996], [9.335, 9.654, 25.102], [9.335, 8.184, 23.718], [3.03, 0.646, 15.924], [4.574, 7.356, 17.77], [8.987, 9.544, 20.77], [0.587, 8.499, 25.539], [9.034, 5.92, 17.365], [3.495, 8.167, 19.516], [10.313, 8.958, 15.267], [7.577, 1.818, 24.0], [5.835, 9.651, 25.102], [7.579, 7.034, 21.84], [3.946, 6.606, 21.776], [5.829, 0.409, 23.519], [7.573, 5.695, 25.479], [7.582, 7.069, 24.006], [4.078, 0.443, 25.475], [2.323, 2.93, 23.721], [9.33, 0.409, 23.515], [2.318, 5.658, 23.523], [0.688, 7.414, 16.844], [4.709, 9.062, 15.042], [5.344, 0.42, 16.961], [7.824, 0.641, 18.132], [0.576, 5.691, 25.484], [2.333, 9.652, 25.107], [1.629, 3.999, 20.64], [9.324, 2.936, 23.713], [0.592, 10.444, 14.229], [9.114, 3.55, 18.265], [10.157, 0.904, 19.408], [7.088, 2.713, 16.697], [9.938, 3.444, 15.69], [0.876, 4.803, 18.091], [2.017, 6.789, 19.555], [9.032, 7.496, 14.899], [5.482, 7.773, 19.948], [6.262, 1.469, 18.063], [1.37, 3.804, 15.897], [1.099, 7.722, 14.17], [1.092, 5.28, 14.898], [1.374, 4.347, 12.38], [6.784, 7.317, 16.283], [4.206, 0.603, 13.22], [8.384, 4.034, 16.481], [10.122, 8.013, 19.189], [4.264, 4.977, 19.614], [0.138, 9.967, 17.138], [9.487, 2.984, 20.725], [1.392, 6.245, 13.114], [6.344, 7.203, 18.08], [8.641, 10.206, 15.115], [4.375, 4.49, 17.885], [2.113, 2.816, 14.76], [4.6, 0.24, 15.042], [0.07, 6.436, 18.152], [9.613, 5.788, 20.026], [1.214, 2.457, 17.331], [6.983, 5.947, 19.332]]}, "structure_after_r2SCAN": {"cell_angstrom": [10.5, 10.5, 31.0], "elements": "Si O Si O O O O O O Si O O Si O O O Si O O O Si O O O Si O O O O O Si O Si Si Si Si Si Si O O O O O Si Si O O O Si O O Si O Si Si O O Si O Si O O O O Si O O O O O Si O O O O Hf O O O O Hf O O Hf O Hf Hf O O O O O Hf O Hf O Hf O Hf Hf Hf O Hf O Hf O Hf O Hf O O Hf O O Hf O Hf O O O O O O Hf Hf Hf Hf O O O O Hf O O O O O O O O O Hf O O O O O O O O O O O W W O O O O O Nb O O O O Nb W O W O W W O O O", "tags": "1101011001111011100000001111101011110001110010010010100110011011100100011222211212221212111121121112121222112221121122111211122112222222111122121111111111111111111111111111111", "positions_angstrom": [[8.246, 2.823, 11.925], [6.296, 1.169, 14.693], [9.562, 9.841, 6.748], [0.221, 7.109, 11.756], [8.583, 8.67, 6.14], [9.72, 3.287, 11.545], [1.206, 1.722, 12.229], [3.155, 3.699, 8.304], [9.185, 4.072, 6.044], [3.967, 6.544, 11.081], [3.621, 10.348, 10.434], [10.383, 9.83, 11.78], [7.85, 7.585, 9.858], [2.905, 9.26, 8.036], [5.817, 5.477, 17.172], [5.91, 3.798, 10.0], [2.982, 9.054, 9.626], [1.441, 1.63, 7.739], [7.373, 2.01, 6.223], [2.531, 6.176, 7.754], [7.741, 3.559, 6.675], [5.068, 5.57, 8.033], [2.299, 7.861, 5.813], [6.284, 1.317, 8.495], [0.982, 0.187, 12.674], [1.35, 3.03, 10.049], [9.372, 8.138, 9.906], [5.429, 5.986, 11.481], [7.282, 10.017, 12.941], [8.574, 0.166, 7.765], [6.497, 8.704, 12.466], [7.752, 3.458, 8.33], [3.815, 10.168, 12.054], [6.841, 2.6, 9.369], [6.586, 5.005, 10.905], [7.708, 0.607, 14.058], [7.122, 0.737, 7.238], [2.515, 6.272, 6.136], [0.587, 4.054, 7.759], [2.337, 9.79, 12.54], [7.638, 2.001, 10.649], [3.313, 5.4, 10.16], [2.121, 0.061, 5.835], [1.067, 1.28, 6.17], [7.546, 7.109, 14.85], [4.037, 5.784, 5.659], [10.129, 0.573, 5.836], [1.471, 8.693, 10.058], [3.575, 5.255, 8.588], [0.416, 9.106, 7.26], [7.352, 4.19, 12.094], [7.108, 8.424, 6.839], [7.669, 5.492, 15.072], [5.492, 5.781, 6.473], [1.964, 9.177, 6.71], [7.024, 8.351, 11.001], [4.915, 9.019, 12.323], [1.657, 3.068, 8.476], [7.347, 8.009, 8.399], [0.826, 3.18, 11.575], [7.636, 5.983, 10.114], [6.373, 9.893, 6.68], [3.958, 7.828, 10.078], [3.087, 6.76, 12.428], [0.104, 8.489, 10.874], [0.985, 2.749, 5.461], [1.237, 5.369, 5.588], [8.294, 1.906, 13.26], [6.233, 7.219, 6.207], [6.572, 4.59, 6.147], [0.334, 4.105, 6.158], [6.7, 7.495, 13.533], [4.409, 3.145, 17.743], [2.194, 8.602, 23.629], [0.431, 3.669, 25.444], [3.942, 7.488, 23.916], [5.688, 6.082, 23.43], [6.572, 3.403, 19.219], [7.377, 8.955, 18.296], [7.447, 0.862, 25.381], [5.722, 6.589, 21.123], [3.938, 3.673, 25.442], [0.437, 0.86, 25.387], [3.936, 2.238, 23.917], [7.376, 2.006, 21.764], [0.442, 7.486, 23.922], [0.483, 3.304, 19.269], [7.434, 3.672, 25.44], [5.343, 1.341, 19.592], [6.5, 4.698, 21.268], [2.859, 9.867, 18.147], [0.508, 7.459, 21.821], [9.185, 4.821, 25.017], [2.875, 5.091, 16.629], [5.75, 2.786, 21.038], [2.181, 0.825, 23.432], [9.257, 7.921, 21.019], [3.92, 2.335, 21.76], [9.23, 1.363, 21.259], [2.184, 4.82, 25.017], [1.981, 6.161, 21.226], [5.686, 3.353, 23.622], [9.142, 10.194, 18.53], [3.935, 6.112, 25.383], [0.432, 2.235, 23.915], [3.949, 8.921, 25.444], [8.103, 4.665, 19.894], [2.028, 1.8, 19.366], [5.688, 4.822, 25.011], [7.442, 8.921, 25.442], [5.693, 8.605, 23.62], [1.833, 0.834, 17.46], [0.587, 1.768, 21.796], [9.186, 6.081, 23.436], [2.426, 1.116, 21.229], [2.89, 9.792, 20.893], [9.196, 10.074, 25.013], [9.196, 8.603, 23.628], [2.982, 1.001, 15.809], [4.48, 7.686, 17.677], [8.899, 9.936, 20.676], [0.447, 8.918, 25.449], [8.966, 6.258, 17.302], [3.393, 8.546, 19.436], [10.307, 9.167, 15.251], [7.438, 2.237, 23.911], [5.695, 10.07, 25.012], [7.448, 7.445, 21.75], [3.802, 7.015, 21.67], [5.69, 0.829, 23.43], [7.434, 6.114, 25.389], [7.442, 7.488, 23.916], [3.939, 0.862, 25.385], [2.184, 3.349, 23.632], [9.191, 0.828, 23.426], [2.179, 6.077, 23.434], [0.636, 7.728, 16.793], [4.598, 9.364, 15.006], [5.255, 0.81, 16.87], [7.663, 1.011, 18.18], [0.436, 6.11, 25.394], [2.194, 10.071, 25.017], [1.526, 4.391, 20.589], [9.185, 3.356, 23.624], [0.584, 10.638, 14.219], [8.999, 3.916, 18.225], [10.016, 1.31, 19.324], [6.972, 3.048, 16.637], [9.855, 3.672, 15.663], [0.778, 5.136, 18.075], [1.879, 7.177, 19.465], [8.992, 7.759, 14.807], [5.377, 8.176, 19.861], [6.126, 1.866, 18.006], [1.3, 4.14, 15.862], [1.095, 7.937, 14.113], [0.838, 5.548, 14.84], [1.32, 4.524, 12.349], [6.733, 7.63, 16.192], [4.205, 0.878, 13.114], [8.33, 4.322, 16.43], [9.959, 8.373, 19.085], [4.187, 5.377, 19.524], [0.116, 10.296, 17.1], [9.385, 3.385, 20.669], [1.343, 6.432, 13.08], [6.261, 7.579, 17.976], [8.622, 10.429, 15.18], [4.274, 4.898, 17.793], [2.121, 3.204, 14.734], [4.552, 0.544, 14.951], [-0.013, 6.778, 18.115], [9.517, 6.158, 19.979], [1.13, 2.807, 17.27], [6.907, 6.356, 19.24]]}, "run_times": ["melt and quench of 2 cells with the learned potential PET-MAD, 64 runs (175 atoms): 2,221 to 6,387 s each on 4 vCPUs (AMD EPYC, Intel Xeon).", "r²SCAN relaxation, 128 runs (175 atoms): 112 to 1,471 s each on 16 vCPUs (AMD EPYC, Intel Xeon).", "HSE06 single point, 4 runs (175 atoms): 628 to 1,194 s each on 16 vCPUs (AMD EPYC, Intel Xeon)."]}